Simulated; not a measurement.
{"formula": "Sc6FeGe2", "space_group": "P-62m", "property": "electric field gradients and quadrupole couplings", "method": {"name": "r²SCAN", "program": "dft", "known_error": "In our tests on 74 crystals, none a known magnet or with a U, 83 quadrupole couplings lay typically 10% from the measured ones, but small ones can be far off, and in four salts with nearly degenerate d orbitals Fe's Mössbauer splittings were mostly 1.6 to 3 times too large."}, "notes": ["The gradients are for atoms at rest. Vzz is the tensor's principal value of largest size. A coupling is the size of eQVzz/h, for the isotope's tabulated quadrupole moment Q (Stone, IAEA, INDC(NDS)-0833, 2021). A site's number counts its element's sites in the structure's order.", "The gradients are those of the magnetic state, whose order, uneven filling of the orbitals or slight distortion can give a site a gradient or an asymmetry that the structure's symmetry forbids. Where it makes a site's atoms differ, the largest is given. An NQR line leaves out the hyperfine field of that order, which would split it.", "The remaining notes are on the crystal's structure and ground state.", "r²SCAN puts the magnetic metals Cr, Fe and Co too low in energy beside many of their compounds, so one that has been made can seem unstable, most of all where that element is among its competing phases.", "r²SCAN can give a metal moments that are too large, or that the real one lacks, and can choose the wrong order."], "caution": "Some of these results are doubtful; see the notes after them.", "structure": {"cell": {"a": 7.29, "c": 3.98}, "sites": [["Sc", "3f", 0.4121, 0, 0], ["Sc", "3g", 0.755, 0, 0.5], ["Fe", "1a", 0, 0, 0], ["Ge", "2d", "1/3", "2/3", 0.5]], "relaxed_in": "r²SCAN", "starting_structure": "a calculated one from the Alexandria database"}, "values": {"sites": {"Sc1": {"Vzz_1e21_V_per_m2": -0.72, "asymmetry": 0.17, "Vzz_axis": "at right angles to c (towards a neighbouring Fe)", "isotope": "45Sc", "quadrupole_coupling_size_MHz": 3.81, "highest_NQR_line_MHz": 0.813}, "Sc2": {"Vzz_1e21_V_per_m2": -1.32, "asymmetry": 0.88, "Vzz_axis": "at right angles to c", "isotope": "45Sc", "quadrupole_coupling_size_MHz": 7.01, "highest_NQR_line_MHz": 1.38}, "Fe": {"Vzz_1e21_V_per_m2": 0.56, "asymmetry": 0.0}, "Ge": {"Vzz_1e21_V_per_m2": 2.4, "asymmetry": 0.0, "isotope": "73Ge", "quadrupole_coupling_size_MHz": 11.4, "highest_NQR_line_MHz": 1.89}}}, "ground_state": {"method": "r²SCAN", "program": "dft", "energy_above_hull_meV_per_atom": 39, "magnetic_order": "ferrimagnetic"}, "notes_on_the_results": {"notes": ["At Fe and Ge, a coarser mesh of k-points may change the gradient by up to a quarter, or by 0.04 × 10²¹ V/m² where it is small.", "Where the asymmetry is near 1, Vzz's sign and axis say little."]}, "run_times": {"this_property": ["r²SCAN single point with electric field gradients, 2 runs (9 atoms, spin-polarised): 55 s (1,296 k-points) and 98 s (2,541 k-points) on 16 vCPUs (AMD EPYC)."]}}